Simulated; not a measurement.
{"property": "capture of carriers at a defect's level", "host": "4H-SiC", "formula": "SiC", "space_group": "P6_3mc", "defect": "an interstitial H", "symbol": "H_i", "level": "(+1/0)", "series": ["Capture at the levels of H_i in 4H-SiC", "Capture at the (+1/0) level of H_i in 4H-SiC, alone and with a neighbouring defect", "Capture at the (+1/0) level of interstitials in 4H-SiC", "Capture at the (+1/0) level of interstitial H, in several hosts"], "method": "Every value is calculated by DFT, and not measured, in our plane-wave PAW DFT code. Each is under its method's name: the screened hybrid HSE06; DD-r²SCAN, which is r²SCAN with a share of 1/ε∞ = 0.151 of unscreened exact exchange; the middle-range hybrid HISS; or plain r²SCAN, whose gap is too narrow. The cell has 160 sites, on r²SCAN's lattice, with a shifted 2×2×2 k-mesh and smooth cutoffs centred on 480 eV (HSE06 and HISS) and 510 eV (DD-r²SCAN and r²SCAN). Each charge's start came from a search of many sites, shapes and spins in r²SCAN and HSE06, on an earlier build. HSE06 relaxed those starts. To find two states that a downhill path joins, one charge's structure is then given the other charge and relaxed. Each method relaxed both states at those spins, and followed each along the line through the minima, with closed shells kept unpolarised. Lower electronic states were searched for at both minima's structures, and not at the other points. The points take a looser SCF tolerance than the default, which moved a test's energy by under 0.2 meV. Where the carrier leaves its orbital on the defect, the difference of the two curves is extended as a straight line. Levels have Kumagai and Oba's correction (Phys. Rev. B 89, 195205), and count from that method's own band edges. The ions beyond the cell are added, as a second vibration that a point charge displaces, to the relaxation energies, Huang–Rhys factors, light, barriers and cross-sections. Cross-sections follow Alkauskas, Yan and Van de Walle (Phys. Rev. B 90, 075202), on each method's anharmonic curves. All take HSE06's electron–phonon coupling with the bands within 26 meV of the edge, uncorrected for the cell's charge, and a point charge's Sommerfeld factor at HSE06's harmonic mean mass. That analysis is by our own code. There is no spin–orbit coupling, dispersion term, vibrational entropy or narrowing of the gap by vibrations.", "lab_check": {"result": "This kind missed most of the marks that were set before it was compared with measurements. Only its levels passed. The figures are HSE06's, mostly for Si, Ge and GaN, and no gate oxide or silicon nitride was checked.", "levels": "Passed in HSE06 and DD-r²SCAN, and missed in the other two. 55 of 57 were found, and missed by 0.13 eV on average (10% of the gap), and by up to 0.67. DD-r²SCAN's missed by 0.13, HISS's by 0.18 and r²SCAN's by 0.28. Differences within a host missed by 0.14 eV, which is 90% of their mean size, though those over 0.2 eV had the right sign in 93% of pairs. The only three in oxides (Ga₂O₃ and ZnO) were all about 0.4 eV too shallow (34 to 71% of their depth). HSE06's gaps of GaN and AlN are 8% too narrow, and the other hybrids' 5 to 16% too wide. Oxides' gaps may be further off.", "relaxation_energies": "Missed. 20 were too large by 0.17 eV on average (53% of the measured mean), as an offset and not a factor, and the other hybrids' were larger still. In GaN about 0.07 eV of that comes from how the measured ones are defined. Changes within a host were good to 28%, and those over 0.1 eV had the right sign in 96% of pairs. Ten phonon energies were 37% too low, largely as they leave out the ions beyond the cell.", "light": "Missed. All 16 energies were too low, by 0.45 eV on average (17%; DD-r²SCAN's missed by 12% and HISS's by 11%) and by up to 1.3 in ZnO, though changes over 0.2 eV within a host all had the right sign. Ten widths in GaN were within 11% on average, but their order was unreliable.", "cross_sections": "Missed badly. 30 of 44 got a value. The 16 that release under three times their relaxation energy were off by a median factor of 10, and by up to 10⁵. The other 14 were off by a median factor of about 6,000, and by up to 10¹⁰ or more, nearly all too low, as were all 7 at attractive centres.", "barriers": "Missed. The cross-sections' own had a value for only 11, which missed by 0.02 eV on average, or as much as their size. Of the 16 classical barriers on the curves, 8 were under 0.1 eV, and the rest were 0.12 to 2.3 eV. So a high barrier or a small cross-section here doesn't show that the real capture is slow."}, "known_error": "A random sample, of 69 levels of 25 defects, was repeated in HSE06 in a cell about twice as large, at one k-point. In gaps over 2 eV the levels moved by 0.3% of the gap on average, the relaxation energies by 1.5% of their mean and the barriers by 5% of theirs. In narrower gaps those were 1.3%, 7% and 27%, the last mostly in a few cases. Cross-sections typically moved under twofold, but at worst by over 10⁵ (in Ge). By the later, fuller set of those repeats, about one in nine distances between the minima, and one in seven Huang–Rhys factors, moved by 10% or more. Searching 26 crossings in all coordinates changed their barriers by about 20% of their mean, and lowered 5 by over 0.1 eV. In a small cell, VASP's HSE06 repeated 172 sums of the two relaxation energies to 0.3% of their mean in the wider gaps, and to 0.5% in the narrower. In one more it ended in another electronic state, and was 55% higher. A barrier that rests on an extended curve is rough. Searching 61 defects again, with three times the random moves, found a lower state at 7 of their 183 stable charges (4%).", "definitions": "Q is the mass-weighted distance along the straight line from the higher charge's minimum (x = 0) to the lower's (x = 1). A charge's relaxation energy is its energy at the other's structure above its own minimum. Its phonon energy is from the cell's curvature along Q about that minimum, and its Huang–Rhys factor counts the phonons in its relaxation. A barrier on the curves is the least classical energy at which the two states meet, with the carrier at its band's edge. Tunnelling or a crossing off the line can make a real activation energy far lower, and a repulsive centre's field adds to it. Marcus's is (released − λ)²/4λ, for the mean relaxation energy λ, where the two are within twofold. A capture is inverted if it releases more than the final charge's relaxation energy. Light's energies are vertical ones, between the level and that band's edge. They're given where they lie in the gap and both charges keep the carrier on the defect, and don't show that it glows. A width is at half height, for a Gaussian. It takes one vibration along the line for all those in the cell, and so is narrower than they would give wherever soft and stiff ones both take part. A cross-section is for direct capture by many phonons alone, into one final structure, and is the coefficient over √(3kT/m), with the density-of-states mass. It leaves out capture through excited or hydrogen-like states, other vibrations, Auger capture and light, so a real one can be far larger. The carrier is taken to be in its band, though many oxides trap holes by themselves. A host's atom between the sites, with an empty site beside it, has sometimes just swung aside by about 1 Å, with its bonds whole. A small v is a vacancy.", "notes_with_values_in_HSE06_unless_they_name_another_method": ["Some of these results are doubtful; see the notes after them."], "band_gap_eV": {"HSE06": 3.14, "DD-r²SCAN": 3.5, "HISS": 3.68, "r²SCAN": 2.61}, "level_above_valence_band_eV": {"HSE06": 2.34, "DD-r²SCAN": 2.45, "HISS": 2.73, "r²SCAN": 1.89}, "distance_between_the_minima_u½Å": {"HSE06": 1.63, "DD-r²SCAN": 1.69, "HISS": 1.68, "r²SCAN": 1.72}, "longest_move_of_an_atom_Å": {"HSE06": 1.13, "DD-r²SCAN": 1.2, "HISS": 1.18, "r²SCAN": 1.22}, "part_of_each_relaxation_energy_from_ions_beyond_the_cell_eV": 0.09, "states": [{"charge": 1, "net_spin_μB": 0, "structure_in_HSE06": "One H lies between the sites, with 1 C at 1.11 Å.", "relaxation_energy_eV": {"HSE06": 2.56, "DD-r²SCAN": 2.64, "HISS": 2.93, "r²SCAN": 2.34}, "phonon_energy_meV": {"HSE06": 160, "DD-r²SCAN": 153, "HISS": 150, "r²SCAN": 150}, "Huang_Rhys_factor": {"HSE06": 16.0, "DD-r²SCAN": 17.0, "HISS": 20.0, "r²SCAN": 16.0}}, {"charge": 0, "net_spin_μB": 1, "structure_in_HSE06": "One H lies between the sites, with 3 Si at 1.94 Å and 6 C at 2.10 to 2.31 Å.", "relaxation_is_a_rough_one_from_an_extended_curve_in": "HSE06, DD-r²SCAN, HISS and r²SCAN", "relaxation_energy_eV": {"HSE06": 1.4, "DD-r²SCAN": 1.62, "HISS": 1.66, "r²SCAN": 1.38}, "phonon_energy_meV": {"HSE06": 75, "DD-r²SCAN": 73, "HISS": 78, "r²SCAN": 71}, "Huang_Rhys_factor": {"HSE06": 18.0, "DD-r²SCAN": 22.0, "HISS": 21.0, "r²SCAN": 19.0}}], "electron_capture": {"reaction": "H_i(+1) + e⁻ → H_i(0)", "centre": "attractive", "energy_released_eV": {"HSE06": 0.8, "DD-r²SCAN": 1.05, "HISS": 0.95, "r²SCAN": 0.72}, "barrier_rests_on_an_extended_curve_in": "HSE06, DD-r²SCAN, HISS and r²SCAN", "Marcus's_barrier_eV": {"HSE06": 0.18, "DD-r²SCAN": 0.14, "HISS": 0.2, "r²SCAN": 0.17}, "doubts_on_the_cross_section": "An attractive centre often captures much faster through its hydrogen-like states.", "direct_multiphonon_cross_section_at_300_K_cm²": {"HSE06": 1.8e-15, "DD-r²SCAN": 8.1e-15, "HISS": 7.7e-16, "r²SCAN": 3.6e-16}, "its_range_among_the_hybrids_in_decades": 1.0, "in_HSE06": {"coupling_eV_per_u½Å": 0.056, "coupling_taken_at": "H_i(0)", "Sommerfeld_factor_at_300_K": 9.5, "coefficient_at_300_K_cm³_per_s": 3.5e-08, "cross_section_cm²": {"150 K": 3.3e-15, "450 K": 1.6e-15}, "its_activation_energy_near_300_K_eV": -0.02}}, "hole_capture": {"reaction": "H_i(0) + h⁺ → H_i(+1)", "centre": "neutral", "energy_released_eV": {"HSE06": 2.34, "DD-r²SCAN": 2.45, "HISS": 2.73, "r²SCAN": 1.89}, "barrier_on_the_curves_eV": {"HSE06": 0.03, "DD-r²SCAN": 0.03, "HISS": 0.02}, "Marcus's_barrier_eV": {"HSE06": 0.02, "DD-r²SCAN": 0.01, "HISS": 0.02, "r²SCAN": 0.0}, "doubts_on_the_cross_section": "In HSE06 and DD-r²SCAN the curves cross close to the minimum at which the coupling was taken, where a coupling that is linear in the move vanishes, so the cross-section may be off tenfold or more, mostly by being too small.", "direct_multiphonon_cross_section_at_300_K_cm²": {"HSE06": 1.3e-16, "DD-r²SCAN": 1.4e-16, "r²SCAN": 6.3e-17}, "its_range_among_the_hybrids_in_decades": 0.0, "in_HSE06": {"coupling_eV_per_u½Å": 0.054, "coupling_taken_at": "H_i(0)", "Sommerfeld_factor_at_300_K": 1.0, "coefficient_at_300_K_cm³_per_s": 1.1e-09, "cross_section_cm²": {"150 K": 1.7e-16, "450 K": 1.1e-16}, "its_activation_energy_near_300_K_eV": -0.01}}, "agreement_between_methods": {"the_level_lies": {"in the gap's upper half": "HSE06, DD-r²SCAN, HISS and r²SCAN"}, "the_lower_barrier_on_the_curves_is": {"the hole's": "HSE06, DD-r²SCAN, HISS and r²SCAN"}, "the_electron's_capture_is": {"not inverted": "HSE06, DD-r²SCAN, HISS and r²SCAN"}, "the_hole's_capture_is": {"not inverted": "HSE06, DD-r²SCAN, HISS and r²SCAN"}, "range_of_λ_among_the_hybrids_as_percent_of_its_mean": 15}, "atoms_in_HSE06": {"orbital_that_takes_the_carrier": "By Löwdin's projections at x = 0.5 and one k-point, which can make like atoms differ, it has 37% on H1 (mostly s), 9% on C1 (mostly p) and 8% on Si4 (mostly p), and 4% on the half of the atoms that is furthest from the defect.", "bonds_and_near_distances_that_change_most_Å_from_+1_to_0": ["C1–H1 1.112 → 2.097", "C1–Si2 2.001 → 1.890", "Si1–C1 2.001 → 1.890", "C1–Si4 1.963 → 1.884", "C4–Si1 1.838 → 1.882", "Si2–C5 1.838 → 1.882"], "columns": "atom | place at x = 0, in Å from the defect's middle | move to x = 1, in Å | moments at x = 0 and 1, in μB | Bader charges likewise", "nearest_atoms": ["H1 | 0.00 0.00 0.00 | -0.54 -0.31 -0.94 | 0.00 0.27 | 0.12 -0.14", "C1 | 0.96 0.55 0.10 | 0.04 0.03 0.06 | 0.00 0.04 | -2.35 -2.82", "Si1 | 1.05 -1.31 0.82 | -0.05 0.11 -0.04 | 0.00 0.02 | 2.85 2.86", "Si2 | -0.61 1.57 0.82 | 0.07 -0.10 -0.04 | 0.00 0.02 | 2.85 2.86", "C2 | -2.07 0.59 0.16 | -0.01 -0.01 0.01 | 0.00 0.04 | -2.84 -2.82", "C3 | -0.53 -2.09 0.16 | -0.01 -0.01 0.01 | 0.00 0.04 | -2.84 -2.82", "Si3 | 1.02 0.59 -1.83 | -0.03 -0.02 0.08 | 0.00 0.06 | 2.86 2.83", "Si4 | 2.55 1.47 0.80 | 0.00 0.00 -0.02 | 0.00 0.02 | 2.86 2.86", "C4 | 2.56 -2.11 0.14 | -0.02 0.02 0.01 | 0.00 0.00 | -2.86 -2.85", "C5 | -0.55 3.27 0.14 | 0.00 -0.03 0.01 | 0.00 0.00 | -2.86 -2.86"]}, "curves_in_HSE06": {"columns": "x | Q in u½Å | the cell's energy in eV above its own minimum, of H_i(+1) | of H_i(0). Brackets mark a point that the curve leaves out, as one charge's electrons are changing their state there or before it, and a dash one that wasn't obtained.", "points": ["-0.64 | -1.05 | 1.985 | (2.794)", "-0.40 | -0.65 | 1.296 | (2.133)", "-0.25 | -0.41 | 0.588 | (1.435)", "-0.13 | -0.22 | 0.166 | (1.017)", "0.00 | 0.00 | 0.000 | (0.848)", "0.10 | 0.16 | 0.083 | (0.896)", "0.20 | 0.33 | 0.301 | 0.862", "0.30 | 0.49 | 0.607 | 0.734", "0.40 | 0.65 | 0.955 | 0.577", "0.50 | 0.82 | 1.306 | 0.419", "0.60 | 0.98 | 1.633 | 0.275", "0.70 | 1.14 | 1.918 | 0.157", "0.80 | 1.31 | 2.151 | 0.071", "0.90 | 1.47 | 2.334 | 0.018", "1.00 | 1.63 | 2.470 | 0.000", "1.27 | 2.07 | 2.671 | 0.130", "1.53 | 2.50 | 2.754 | 0.523", "1.80 | 2.93 | (2.717) | 1.172", "2.06 | 3.37 | (2.571) | 2.000"]}, "host_crystal": {"primitive_cell_Å": ["3.0779 0.0000 0.0000", "-1.5390 2.6655 0.0000", "0.0000 0.0000 10.0772"], "supercell_matrix": [[0, 4, 0], [2, -1, -1], [-5, -2, 0]], "nearest_image_Å": 12.3, "means_over_directions_in_r²SCAN": {"optical_permittivity": 6.64, "static_permittivity": 10.0, "mean_longitudinal_optical_phonon_meV": 121}, "masses_of_one_band_and_valley_in_HSE06": {"electron": {"density_of_states": 0.35, "harmonic_mean": 0.34}, "hole": {"density_of_states": 1.6, "harmonic_mean": 0.68}}}, "notes_on_the_results": {"notes_with_values_in_HSE06_unless_they_name_another_method": ["At the other charge's structure H_i(+1) has a lower electronic state than the one whose values are given: by 0.12 eV in r²SCAN (net spin 1.4 μB).", "H_i(0) is never the lowest charge (a negative U), by at least 0.57 eV: +1 and -1 are equal at 1.78 eV from the valence band's edge.", "In HSE06, DD-r²SCAN, HISS and r²SCAN an atom moves by over 0.6 Å, so one straight vibration describes the change only roughly."]}, "run_times": ["HSE06 relaxation and search for lower electronic states in our DFT code, 3 runs (161 atoms): 25 to 38 s each on one H200.", "HSE06 in our DFT code: both charges' relaxations, the points of both curves, and the searches for lower electronic states (161 atoms): 274 s on one H200.", "HSE06 relaxation of the perfect supercell, and band edges in the primitive cell, in our DFT code (160 atoms): 14 s on one H200.", "HSE06 electron–phonon couplings with the band edges in our DFT code (161 atoms): 90 s on one H200.", "DD-r²SCAN in our DFT code: both charges' relaxations, the points of both curves, and the searches for lower electronic states (161 atoms): 335 s on one H200.", "DD-r²SCAN relaxation of the perfect supercell, and band edges in the primitive cell, in our DFT code (160 atoms): 15 s on one H200.", "HISS in our DFT code: both charges' relaxations, the points of both curves, and the searches for lower electronic states (161 atoms): 298 s on one H200.", "HISS relaxation of the perfect supercell, and band edges in the primitive cell, in our DFT code (160 atoms): 38 s on one H200.", "r²SCAN in our DFT code: both charges' relaxations, the points of both curves, and the searches for lower electronic states (161 atoms): 859 s on 32 vCPUs (AMD EPYC).", "r²SCAN relaxation of the perfect supercell, and band edges in the primitive cell, in our DFT code (160 atoms): 17 s on 32 vCPUs (AMD EPYC)."]}